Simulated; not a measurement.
{"capacitor": "A film of wurtzite Al₀.₈₆Sc₀.₁₄N (0001), 8 cation planes thick, at the polar bulk's lattice, between Mo(111) electrodes", "model": "It's a periodic stack at 0 K, which starts as one domain with abrupt, coherent interfaces, though the search may move their outermost anions. One slab of the electrode joins the film's top to the next image's bottom, which shorts the capacitor. The cell's area is 60.9 Å², each plane has 7 of the film's cations, and the electrodes are strained onto it. The alloy is one ordered arrangement, with the same composition in every layer, and its rarer cations in zigzag chains of neighbours across the film, so its gap can differ from a random alloy's. Unless a change is named, the film starts stoichiometric, in whole bilayers. Polarisation is counted from the flat, layered form's, so it points to the metal-polar face.", "method": "Plane-wave PAW DFT in VASP 6.6.1 at 520 eV, with 4 irreducible k-points, Gaussian smearing of 0.15 eV and no spin. For each face the learned potential PET-MAD proposed structures, from a basin-hopping search of the registry and the outermost atoms' places, at one orientation of the electrode. Where it found several low ones, they were ranked by three DFT steps each, in a film of 6 cation planes whose middle was held as in the bulk. The whole stack's atoms and its third cell vector were then relaxed in r²SCAN+rVV10, with PET-MAD proposing the steps. Every other method is a single point on that structure. A barrier is the distance from the Fermi level to the film's band edge, extrapolated to its outermost cations along the straight line of the electrostatic potential at its middle's atoms, whose slope is the field. In a polar (001) fluorite that line is fitted with a tail from each face, which falls to 31% a plane, so its field is the one that the middle would have without the faces' distortions. r²SCAN+rVV10's edges are those of a crystal that repeats the film's middle, on a Γ-centred mesh and without spin–orbit coupling. Each other method's edges are those, moved by its difference from r²SCAN+rVV10 in the bulk. r²SCAN+rVV10, PBEsol, LDA and RPBE, whose gaps are too small, are each self-consistent in the whole stack, as is TASK, whose gap is wider. The values with HSE06's edges keep r²SCAN+rVV10's potential and Fermi level in the stack. The polarisation is the Berry phase of the crystal that repeats the middle, and the displacement field adds the electrons' response to the film's field, by PBEsol's optical permittivity. A layer's offset is null where it lacks a fifth or more of the bulk's anions. A contact is a pair within 1.2 times the sum of its covalent radii, and isn't a bond where anions lie between two metals.", "known_errors": "These ideal interfaces miss our marks against measured ones, which are rough, oxidised and full of defects. Our 52 barriers with HSE06's edges are a mean of 0.6 eV (28%) off, counting three that we couldn't calculate as wholly wrong, and their changes between electrodes 0.47 eV (94%), with 71% of signs right. In GaN the Fermi level always came out too near the valence band, by up to 1.2 eV. In our own tests, HSE06 in the whole stack differed from its edges alone by a mean of 0.15 eV, and by up to 0.7 (25%). An electrode twice as thick moved two stacks' barriers by up to 0.07 eV (3%), and Quantum ESPRESSO matched VASP's PBEsol barriers to a mean of 0.01 eV (under 1%). The barriers' changes on switching also miss our mark. Eight are a mean of 0.7 eV (130%) from measured ones, which is worse than guessing no change. SrRuO₃'s screening length on BaTiO₃ is 2.1 and 3.4 times two measured ones. An electrode twice as thick moved two stacks' changes by 0.05 eV (14 and 10%). Faces of nearly the same energy can have very different barriers, and the search can miss a lower one. Between HfO₂, Hf₀.₅Zr₀.₅O₂ and ZrO₂ on one electrode, beyond the usual shift between those films, 30% of the barriers differed by over 0.25 eV (14% of their mean), and the worst by 2.5 eV, which can reverse the change on switching. So such a difference may come from the face that was found, and not from the film or electrode.", "doubts": ["The electrode is strained by up to 5.8%."], "the_film's_bulk": {"lattice": "stress-free", "atoms_in_its_cell": 28, "that_cell's_r²SCAN+rVV10_edges_A": [8.374, 8.395, 4.972], "angles_deg": [90.0, 90.0, 120.0], "gaps_eV": {"r²SCAN+rVV10": 3.91, "PBEsol": 3.4, "LDA": 3.35, "RPBE": 3.53, "TASK": 4.55, "HSE06": 4.85}, "the_polar_phase's_r²SCAN+rVV10_polarisation_across_the_film_uC_per_cm2": 123.4, "its_PBEsol_optical_permittivity": 5.12}, "the_electrodes": {"crystal": "bcc Mo", "face": "Mo(111)", "r²SCAN+rVV10_bulk_a_b_c_A": [3.14, 3.14, 3.14], "principal_strains_to_fit_the_film_percent": [-5.5, -5.8], "atomic_planes": 9, "atoms_in_its_first_plane": {"Mo": 4}}, "on_switching": {"about": "The downward state is the upward one inverted. Each polarity has its own lowest interfaces, so these include any change in their bonding or registry, which a real electrode may not follow. The effective screening length is ε₀ times the barrier's change over the displacement field's, and is negative where that bonding outweighs the imperfect screening.", "either_electrode": {"electron_barrier_with_the_polarisation_pointing_away_less_towards_it_eV": {"the_methods_agree_in_sign": "yes"}}}, "polarised_upwards": {"outcome": "It stays polar, with 100% of the bulk's polarisation across its middle.", "between_the_outermost_cation_planes_A": 17.46, "barriers_at_the_bottom_and_top_eV": {"HSE06's edges on r²SCAN+rVV10's line-up": {"for_electrons": [2.03, 1.79], "for_holes": [2.79, 3.04]}, "r²SCAN+rVV10": {"for_electrons": [1.71, 1.46], "for_holes": [2.18, 2.43]}, "PBEsol": {"for_electrons": [1.44, 1.19], "for_holes": [1.94, 2.18]}, "LDA": {"for_electrons": [1.38, 1.13], "for_holes": [1.94, 2.19]}, "RPBE": {"for_electrons": [1.53, 1.29], "for_holes": [1.98, 2.22]}, "TASK": {"for_electrons": [2.06, 1.78], "for_holes": [2.47, 2.75]}, "PBEsol_on_a_finer_k-mesh": {"for_electrons": [1.44, 1.2], "for_holes": [1.93, 2.18]}}, "r²SCAN+rVV10_in_the_middle": {"upward_polarisation_of_its_structure_at_no_field_uC_per_cm2": 123.7, "upward_displacement_field_uC_per_cm2": 123.1, "strain_across_the_film_percent": -0.1}, "r²SCAN+rVV10_cation_planes_from_the_bottom": {"height_A": [0.0, 2.48, 4.97, 7.45, 9.93, 12.43, 14.93, 17.46], "cations'_offset_above_their_layer's_anions_A": [0.55, 0.55, 0.56, 0.55, 0.55, 0.57, 0.57, 0.59], "that_offset_in_the_bulk_A": [0.56, 0.56, 0.56, 0.56, 0.56, 0.56, 0.56, 0.56], "states_at_the_Fermi_level_per_eV_and_cation": [0.014, 0.0016, 0.00015, 2.8e-05, 6.5e-05, 0.00056, 0.0044, 0.04], "cations'_mean_Bader_charge_e": [2.3, 2.32, 2.32, 2.32, 2.32, 2.32, 2.32, 2.04]}, "r²SCAN+rVV10_interfaces": {"bottom": {"outermost_cations_to_the_electrode's_first_plane_A": 2.34, "that_plane's_buckling_A": 0.02, "outermost_non-metals'_heights_beyond_those_cations_A": {"N": [0.33, 0.49, 0.5, 0.5, 0.66, 0.68, 0.71]}, "contacts_from_the_film_to_the_electrode": [{"pair": "N–Mo", "per_nm2": 16.4, "shortest_and_mean_A": [2.01, 2.35]}, {"pair": "Al–Mo", "per_nm2": 14.8, "shortest_and_mean_A": [2.66, 3.01]}, {"pair": "Sc–Mo", "per_nm2": 6.6, "shortest_and_mean_A": [3.0, 3.35]}], "Bader_charge_of_the_electrode's_nearer_half_e_per_nm2": 3.73, "outermost_non-metals'_mean_Bader_charges_e": {"N": -2.1}, "search": "PET-MAD relaxed 192 structures, and DFT tried 4. In J/m² over the chosen one they had 0.00, 0.09, 0.11, 0.07 in r²SCAN+rVV10, roughly, and 0.00, 0.07, 0.08, 0.08 on PET-MAD."}, "top": {"outermost_cations_to_the_electrode's_first_plane_A": 2.03, "that_plane's_buckling_A": 0.39, "outermost_non-metals'_heights_beyond_those_cations_A": {"N": [-0.91, -0.73, -0.72, -0.71, -0.41, -0.41, -0.22]}, "contacts_from_the_film_to_the_electrode": [{"pair": "N–Mo", "per_nm2": 4.9, "shortest_and_mean_A": [2.22, 2.34]}, {"pair": "Al–Mo", "per_nm2": 21.4, "shortest_and_mean_A": [2.54, 2.85]}, {"pair": "Sc–Mo", "per_nm2": 11.5, "shortest_and_mean_A": [2.88, 3.27]}], "Bader_charge_of_the_electrode's_nearer_half_e_per_nm2": -3.07, "outermost_non-metals'_mean_Bader_charges_e": {"N": -2.31}, "search": "PET-MAD relaxed 192 structures, and DFT tried 4. In J/m² over the chosen one they had 0.00, 0.06, 0.02, 0.11 in r²SCAN+rVV10, roughly, and 0.00, 0.03, 0.04, 0.10 on PET-MAD."}}, "r²SCAN+rVV10_structure": {"formula": "N56Sc8Al48Mo36", "cell_A": [[8.374, 0.0, 0.0], [-4.201, 7.268, 0.0], [-4.176, 0.007, 29.383]], "only_these_atoms_are_printed": "those from 0.7 Å inside the outermost cations' planes to 3.7 Å outside", "atoms_x_y_z_A": "Mo 1.79 5.19 -3.43; Mo 3.93 1.62 -3.11; Mo -2.38 5.18 -3.09; Mo -0.33 1.57 -3.08; Mo -0.11 4.04 -2.35; Mo 5.90 0.17 -2.35; Mo 3.74 4.14 -2.34; Mo 1.86 0.38 -2.33; N 7.02 1.43 -0.71; N 4.15 2.47 -0.68; N -1.73 4.53 -0.66; N 1.02 3.48 -0.50; N 3.54 5.21 -0.50; N 0.74 6.65 -0.49; N 1.95 0.38 -0.33; Sc 4.06 7.15 -0.13; Al -1.04 6.18 -0.03; Al 2.38 2.24 -0.03; Al 1.75 5.13 0.03; Al 5.28 1.14 0.05; Al 4.91 4.09 0.05; Al -0.70 3.04 0.06; N 2.40 2.30 17.05; N -0.98 6.10 17.06; N 3.96 7.09 17.25; Al 0.88 6.58 17.25; Al 1.03 3.66 17.28; Al 3.45 5.20 17.39; Al 4.31 2.40 17.51; Al -1.85 4.40 17.52; Al 7.11 1.49 17.57; Sc 1.83 0.35 17.74; Mo -0.46 6.22 19.38; Mo 2.09 2.74 19.40; Mo 3.81 6.69 19.42; Mo 5.99 2.77 19.78; Mo 1.81 5.21 20.12; Mo -2.48 5.25 20.34; Mo 3.92 1.45 20.35; Mo -0.20 1.65 20.35"}}, "run_times": ["r²SCAN+rVV10 relaxation of the film's bulk crystal in VASP (28 atoms): 7,406 s on 32 vCPUs (AMD EPYC).", "r²SCAN+rVV10, PBEsol, LDA, RPBE, TASK band edges of the film's bulk crystal in VASP (28 atoms): 233 s on 32 vCPUs (AMD EPYC).", "HSE06 band edges of the film's bulk crystal in VASP (28 atoms): 884 s on 32 vCPUs (AMD EPYC).", "r²SCAN+rVV10 Berry phases and PBEsol optical permittivity of the film's bulk crystal in VASP (28 atoms): 1,209 s on 32 vCPUs (AMD EPYC).", "r²SCAN+rVV10 relaxation of an electrode's bulk crystal in VASP (2 atoms): 164 s on 16 vCPUs (AMD EPYC).", "search for an interface's structure with the learned potential PET-MAD, 2 runs (92 atoms): 331 to 339 s each on 32 vCPUs (Intel Xeon).", "first relaxation of a capacitor with the learned potential PET-MAD, 8 runs (120 to 148 atoms): 14 to 23 s each on 8 vCPUs (AMD EPYC, Intel Xeon).", "r²SCAN+rVV10 relaxation of a capacitor in VASP, with steps from PET-MAD, 8 runs (120 to 148 atoms): 1,063 to 2,423 s each on 32 vCPUs (AMD EPYC, Intel Xeon).", "r²SCAN+rVV10 single point of a capacitor in VASP, with Bader charges by critic2 (148 atoms): 1,360 s on 32 vCPUs (AMD EPYC).", "PBEsol, LDA, RPBE single points of a capacitor in VASP (148 atoms): 859 s on 32 vCPUs (AMD EPYC).", "PBEsol single point of a capacitor in VASP (148 atoms): 411 s on 32 vCPUs (AMD EPYC).", "r²SCAN+rVV10 single point of a capacitor with spin in VASP (148 atoms): 1,846 s on 32 vCPUs (Intel Xeon).", "TASK single point of a capacitor in VASP (148 atoms): 963 s on 32 vCPUs (AMD EPYC).", "r²SCAN+rVV10 band edges and Berry phase of a crystal that repeats the film's middle in VASP (28 atoms): 109 s on 32 vCPUs (AMD EPYC)."]}